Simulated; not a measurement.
{"formula": "Ba2In3Sn", "space_group": "Pmm2", "property": "plasma frequency and Fermi velocity", "method": {"name": "r²SCAN", "program": "Our DFT code and BoltzTraP2 26.3.1", "known_error": "In our tests on 28 metals, its plasma frequencies missed the measured ones by 13% in the median and were mostly too high, most of all in the magnets Fe and FeSn, at 1.7 and 2.6 times the measured."}, "notes": ["BoltzTraP2 interpolated the bands from 175 irreducible k-points. The sums over the Fermi surface are at 300 K, without spin–orbit coupling. The plasma frequency is Drude's, unscreened. All electrons are taken to have one mean free path λ, which isn't calculated. Correlations that make electrons heavier are left out."], "structure": {"cell": {"a": 4.893, "b": 5.2, "c": 8.453}, "sites": [["Ba", "1a", 0, 0, 0], ["Ba", "1c", 0.5, 0, 0.4918], ["In", "1b", 0, 0.5, 0.3349], ["In", "1b", 0, 0.5, 0.6663], ["In", "1d", 0.5, 0.5, 0.8235], ["Sn", "1d", 0.5, 0.5, 0.1597]], "relaxed_in": "r²SCAN", "starting_structure": "a calculated one from the Alexandria database"}, "values": {"plasma_frequency_eV": 2.5, "rms_fermi_velocity_1e5_m_per_s": 4.69, "resistivity_times_mean_free_path_1e-16_ohm_m2": 38.2, "lowest_plasma_frequency_eV": 2.37, "highest_plasma_frequency_eV": 2.56, "resistivity_times_mean_free_path_along_best_axis_1e-16_ohm_m2": 34.9, "resistivity_times_mean_free_path_along_worst_axis_1e-16_ohm_m2": 41.8}, "ground_state": {"method": "r²SCAN", "program": "our DFT code", "energy_above_hull_meV_per_atom": 32, "magnetic_order": "none"}, "repeats": [{"of": "a sum over the Fermi surface", "report": ["Fermi surface at 300 K, on the structure that our DFT code relaxed, by BoltzTraP2 on VASP's bands in r²SCAN without spin–orbit coupling.", "The plasma frequency is 2.57 eV along a, 2.55 along b and 2.38 along c, with a root mean square of 2.50. The root-mean-square velocity is 4.70 × 10⁵ m/s. On its own k-mesh and at 300 K, this sum has 0.39 states per eV and atom at the Fermi level.", "With one mean free path for all electrons, the resistivity times that path is 35.0 × 10⁻¹⁶ Ω m² along b, 38.2 along a and 41.7 along c, with a harmonic mean of 38.1.", "Each run chooses its own uniform k-mesh, which here has 972 points, so part of any difference from another run may be the mesh's."], "run_times": {"this_calculation": ["BoltzTraP2, band interpolation and Boltzmann transport, 2 runs (6 atoms, 4 bands): 3 s (72 irreducible k-points) and 3 s (175 irreducible k-points) on 4 vCPUs (AMD EPYC)."]}}], "notes_on_the_results": {"notes": ["The plasma frequency is 2.56 eV along a, 2.55 along b and 2.37 along c, with a root mean square of 2.50. On their own k-mesh, these sums have 0.39 states per eV and atom at the Fermi level.", "The resistivity times λ is 34.9 × 10⁻¹⁶ Ω m² along b, 38.3 along a and 41.8 along c, with a harmonic mean of 38.2."]}, "run_times": {"this_property": ["Our DFT code, r²SCAN single point with band energies (6 atoms, 192 k-points, bands at 72 k-points): 58 s on 4 vCPUs (Intel Xeon).", "Our DFT code, r²SCAN single point with band energies, 2 runs (6 atoms, 192 k-points): 7 s (bands at 175 k-points) and 17 s (bands at 320 k-points) on 16 vCPUs (AMD EPYC).", "BoltzTraP2, band interpolation and Boltzmann transport, 2 runs (6 atoms, 4 bands): 3 s (72 irreducible k-points) and 3 s (175 irreducible k-points) on 4 vCPUs (AMD EPYC).", "Together these used 11 vCPU-minutes."]}}